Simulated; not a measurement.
{"formula": "Ca3RuO6", "space_group": "R-3", "property": "Bader charges", "method": {"name": "r²SCAN, with Bader's analysis of the density", "program": "our DFT code", "known_error": "In our tests on over 100 crystals, our DFT code's and VASP's mean charges of an element differed by 0.01 e in the median, and by about 0.3 e at most, in perchlorates, where our DFT code's match a calculation with all the electrons."}, "notes": ["Sites are numbered by element in the order of the structure's list, and are given only where an element's atoms differ by 0.05 e or more.", "A Bader charge is not an oxidation state: in a salt it's usually smaller, and in an alloy it also counts how the atoms share the space.", "Our own script averages the atoms' charges, and gives any maximum of the density on a bond between two like atoms of a non-metal or metalloid to those atoms.", "Electrons between the atoms, as in an electride, count as an atom's unless the density has a maximum there.", "The remaining notes are on the crystal's structure and ground state.", "Without a U, r²SCAN can turn an insulating oxide or halide with moments into a metal.", "r²SCAN can give a metal moments that are too large, or that the real one lacks, and can choose the wrong order."], "caution": "The crystal's structure or ground state is in some doubt; see the notes after the results.", "structure": {"cell": {"a": 9.33, "c": 10.863}, "sites": [["Ca", "18f", 0.0423, 0.2693, 0.2023], ["Ru", "3a", 0, 0, 0], ["Ru", "3b", 0, 0, 0.5], ["O", "18f", 0.0265, 0.1843, 0.4032], ["O", "18f", 0.027, 0.1791, 0.8964]], "relaxed_in": "r²SCAN", "starting_structure": "a calculated one from the Open Quantum Materials Database"}, "values": {"mean_charges_e": {"Ca": 1.59, "Ru": 2.27, "O": -1.17}, "charges_of_unlike_sites_e": {"Ru1": 2.24, "Ru2": 2.3}, "mean_basin_volumes_Å3": {"Ca": 12.0, "Ru": 9.4, "O": 15.2}}, "ground_state": {"method": "r²SCAN", "program": "our DFT code", "energy_above_hull_meV_per_atom": 10, "magnetic_order": "ferromagnetic"}, "notes_on_the_results": {"notes": ["The remaining notes are on the crystal's structure and ground state.", "The Ru ions lie on a symmetry axis and, by a rough count from the net moment, may have their d level partly filled. Uniform strains that split it led to no clearly lower state, but no run started from a Jahn–Teller distortion that alternates from ion to ion. So r²SCAN could have missed a gap that needs such a distortion, or an order of the orbitals or charges.", "The ground state leaves out spin–orbit coupling, which is strong on Ru, and can change or remove the moments, and with them the order and any gap."]}, "run_times": {"this_property": ["Our DFT code, r²SCAN single point with Bader charges (20 atoms, 8×8×8 k-mesh, spin-polarised): 32 s on 16 vCPUs (AMD EPYC)."]}}